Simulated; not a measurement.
{"formula": "Sr2CaMgSe4", "space_group": "P2/m", "property": "lattice thermal conductivity", "of": {"temperature_K": 600}, "method": {"name": "the phonons' Boltzmann equation with three-phonon, four-phonon and isotope scattering, and wave-like tunnelling between branches, on forces from r²SCAN+rVV10", "program": "The DFT code, phono3py 4.13 and FourPhonon 1.3, with our own scripts for the force constants", "known_error": "In our test of r²SCAN near 300 K on 7 crystals with such strongly damped phonons, it was typically a factor of 1.4 from the measured value, and mostly too low."}, "notes": ["Sr and Ca are ordered here on sites with like surroundings, over which a real sample may mix them at random. The conductivity is the ordered model's. Scattering by disorder is left out, so the disordered alloy's may be several times lower, above all where it mixes unlike masses.", "The conductivity is a mean over directions, for the perfect lattice as it is at 0 K, whether or not that survives to this temperature.", "The force constants were fitted to the forces in 178 randomly displaced supercells, with Born charges found by perturbation theory with r²SCAN.", "The strongest bonds set the cubic forces' share, which says little of a loosely held atom.", "The carriers' medians are weighted by the heat that each mode carries, and that of the free path needn't be the product of the other two. These medians follow whichever modes still carry the heat, so more scattering can raise them.", "Branches are counted from the lowest at each wavevector.", "The phonons' mesh has 1,377 wavevectors, and a listed mode's share of the heat is that of all its equivalent wavevectors together. The modes nearest Γ also stand for the longer waves that the mesh misses, so their shares, and those of the lowest frequencies, depend on the mesh. The four-phonon rates are sampled at random, so the lifetime and share of a mode that is scattered mostly that way can be far off.", "Tunnelling between branches is in the conductivity, and is left out of the shares of the heat and of the medians.", "An element's sites are numbered in the order in which the structure lists them.", "Wavevectors q are in the reciprocal axes of the conventional cell.", "The remaining notes are on the crystal's structure and ground state.", "The gap in r²SCAN+rVV10 is typically 20 to 30% too narrow, by our tests."], "caution": "Some of these results are doubtful; see the notes after them.", "structure": {"cell": {"a": 7.32, "b": 4.219, "c": 7.316, "beta": 109.53}, "sites": [["Sr", "1a", 0, 0, 0], ["Sr", "1f", 0, 0.5, 0.5], ["Ca", "1e", 0.5, 0.5, 0], ["Mg", "1g", 0.5, 0, 0.5], ["Se", "2m", 0.2692, 0, 0.7489], ["Se", "2n", 0.2759, 0.5, 0.2671]], "relaxed_in": "r²SCAN+rVV10", "starting_structure": "a calculated one from the Alexandria database"}, "values": {"conductivity_W_per_m_K": 1.5, "conductivity_by_axis_W_per_m_K": {"a": 1.6, "b": 1.5, "c": 1.4}, "isotopically_pure_conductivity_W_per_m_K": 1.5, "conductivity_in_100_nm_grains_W_per_m_K": 1.2, "conductivity_by_axis_within_one_100_nm_grain_W_per_m_K": {"a": 1.2, "b": 1.2, "c": 1.2}, "frequency_below_which_heat_is_carried_in_100_nm_grains_cm-1": {"50%": 62, "90%": 139}, "percent_of_heat_by_the_lowest_three_branches_in_100_nm_grains": 64, "lattice_thermal_diffusivity_mm2_per_s": 0.97, "isochoric_heat_capacity_MJ_per_m3_K": 1.54, "heat_carriers": {"median_free_path_nm": 10, "median_speed_km_per_s": 2.3, "median_lifetime_ps": 4.4, "percent_of_heat_capacity_that_carries_half_the_heat": 1.2}, "frequency_below_which_heat_is_carried_cm-1": {"50%": 50, "90%": 122}, "percent_of_heat_by_frequency_cm-1": {"0 to 20": 16, "20 to 40": 24, "40 to 60": 19, "60 to 80": 14, "80 to 100": 10, "100 to 120": 6, "120 to 140": 3, "140 to 160": 2, "160 to 180": 2, "over 180": 3}, "percent_of_heat_by_branch": {"1": 38, "2": 16, "3": 18, "4": 5, "5": 4, "6": 3, "7 to 24": 16}, "modes_that_carry_the_most_heat": [{"branch": 1, "at": "q = (0, 1/17, 0)", "equivalent_wavevectors": 2, "frequency_cm-1": 12, "speed_km_per_s": 2.5, "lifetime_ps": 210, "percent_of_heat": 5.1}, {"branch": 2, "at": "q = (1/9, 0, −1/9)", "equivalent_wavevectors": 2, "frequency_cm-1": 16, "speed_km_per_s": 2.4, "lifetime_ps": 120, "percent_of_heat": 3.2}, {"branch": 1, "at": "q = (1/9, 0, −1/9)", "equivalent_wavevectors": 2, "frequency_cm-1": 15, "speed_km_per_s": 2.4, "lifetime_ps": 110, "percent_of_heat": 3.0}, {"branch": 3, "at": "q = (1/9, 0, 0)", "equivalent_wavevectors": 2, "frequency_cm-1": 25, "speed_km_per_s": 4.5, "lifetime_ps": 25, "percent_of_heat": 2.3}, {"branch": 3, "at": "q = (0, 0, 1/9)", "equivalent_wavevectors": 2, "frequency_cm-1": 24, "speed_km_per_s": 4.5, "lifetime_ps": 24, "percent_of_heat": 2.1}, {"branch": 1, "at": "q = (1/9, 1/17, 0)", "equivalent_wavevectors": 4, "frequency_cm-1": 18, "speed_km_per_s": 2.5, "lifetime_ps": 43, "percent_of_heat": 1.9}, {"branch": 1, "at": "q = (0, 1/17, 1/9)", "equivalent_wavevectors": 4, "frequency_cm-1": 18, "speed_km_per_s": 2.5, "lifetime_ps": 40, "percent_of_heat": 1.8}, {"branch": 1, "at": "q = (1/9, 1/17, 1/9)", "equivalent_wavevectors": 4, "frequency_cm-1": 24, "speed_km_per_s": 2.4, "lifetime_ps": 47, "percent_of_heat": 1.6}], "heat_capacity_weighted_anharmonic_linewidth_percent_of_frequency": 7.7, "that_linewidth_without_four_phonon_scattering_percent": 3.7, "cubic_forces_at_classical_thermal_displacements_percent_of_harmonic": 26, "four_phonon_percent_of_heat_carrying_phonons_scattering": 22, "tunnelling_percent_of_conductivity": 22}, "ground_state": {"method": "r²SCAN+rVV10", "program": "dft", "energy_above_hull_meV_per_atom": 49, "magnetic_order": "none"}, "notes_on_the_results": {"notes": ["The conductivity would be 33% higher without four-phonon scattering, and unchanged in the relaxation-time approximation.", "Our own correction for the longest sound waves, which phono3py's mesh samples poorly, gives 9% of the conductivity.", "The grains' walls are taken to scatter every phonon. The conductivity in grains includes 0.33 W/(m K) of tunnelling, which was calculated again with the walls' scattering added to the modes' widths. The values by axis within one grain include tunnelling.", "Tunnelling isn't calculated again for the mean values without four-phonon scattering and with one isotope of each element, but is held at 0.33 W/(m K).", "By the fitted force constants, the lowest optical mode at Γ is 72 cm⁻¹, with 49% of its kinetic energy on Se (27% on Se2 and 23% on Se1) and 44% on Sr (23% on Sr1 and 22% on Sr2); and the lowest mode of the waves that double the cell, at q = (1/2, 0, 0), is 54 cm⁻¹, moving the atoms mostly along b, with 54% of its kinetic energy on Se (50% on Se2) and 46% on Sr (40% on Sr1). A mode can be low because its atoms are heavy, so these shares needn't show which atom is held most loosely.", "At 600 K its phonons are strongly damped. Heat then also shifts their frequencies, which is left out, and can change the value by a third or more.", "A separate calculation of its harmonic spectrum, by frozen waves, found no imaginary mode at its own wavevectors."]}, "run_times": {"this_property": ["Drawing of randomly displaced supercells: 2 s on 4 vCPUs (Intel Xeon).", "r²SCAN+rVV10 single point, 132 runs: from 8 s (32 atoms, 2×2×2 k-mesh) to 22 s (40 atoms, 8 k-points) on 16 vCPUs (AMD EPYC), summing to 26 min.", "r²SCAN+rVV10 single point, 50 runs: from 8 s (24 atoms, 2×2×2 k-mesh) to 22 s (24 atoms, 12 k-points) on 4 vCPUs (AMD EPYC), summing to 11 min.", "r²SCAN DFPT permittivity and Born charges with their ground state (8 atoms, 80 k-points, further k-points of its own for the field's response): 40 s on 16 vCPUs (AMD EPYC).", "phono3py and FourPhonon, phonon Boltzmann transport with three-phonon scattering and randomly sampled four-phonon processes, after a fit of force constants to given forces (8 atoms, 1,377 three-phonon q-points): 5.2 min on 16 vCPUs (AMD EPYC).", "Together these used 9.3 vCPU-hours."]}}